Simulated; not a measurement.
{"formula": "Ca3ZrSi2O9", "space_group": "P2_1/c", "property": "point defect", "of": {"defect": "Nb on Zr's site"}, "method": {"name": "DD-RSH-CAM supercell at one k-point, with the atoms held where r²SCAN left them after a search in PBEsol, and corrected for its size", "program": "VASP 6.6.1, with our DFT code for the band gap and the permittivities, and pydefect 0.10.1 for the correction", "known_error": "Seventeen donors' levels were 0.19 eV from measured ones on average, but the six deeper than 0.1 eV were 0.4 off and the worst 1.7."}, "notes": ["Charges from +1 to −3 were calculated, in a supercell of 120 atoms whose images lie 12.6 Å apart. There, at one mean-value k-point, away from Γ, VASP relaxed 21 defect structures with PBEsol, and then, with r²SCAN, the best at each charge that the defect held. A relaxation stops, often at its first step in the second functional, once it is predicted to gain under 4 meV more in the first or 8 meV in the second, and that gain is counted. One that runs out of steps may have up to 50 meV left. The size correction (after Kumagai and Oba) uses a static permittivity of 10.1 to 12.6 by axis.", "VASP then ran DD-RSH-CAM on five of the defect's structures and on the perfect cell, with the atoms held. Those are the states that were stable in r²SCAN or might become so, with any other spin that lay lowest in PBEsol but that neither of the two could hold, and the hybrid hasn't tested any other charge. The valence-band top is the perfect cell's highest level, moved by r²SCAN's step from its k-point to the true top, and the gap of 8.4 eV is DD-RSH-CAM's by our DFT code. DD-RSH-CAM's share of exact exchange falls from 100% at short range to 32% at long range, which is the inverse of the crystal's electronic permittivity, and is half way between at 0.3 Å. Where a band edge is made of d levels whose shell isn't full, DD-RSH-CAM's gap can be far too wide: by 1 to 3 eV in the monoxides from MnO to NiO (Liu et al., 2020, J. Phys.: Condens. Matter 32, 015502). In our tests it is 0.7 eV too wide in TiO₂, whose shell is empty, and in LiCoO₂, whose cobalt has no moment, it is 6.5 eV where HSE06 gives 4.2.", "The remaining notes are on the crystal's structure and ground state.", "The gap in r²SCAN is typically 20 to 30% too narrow, by our tests."], "caution": "Some of these results are doubtful; see the notes after them.", "structure": {"cell": {"a": 7.374, "b": 10.181, "c": 10.425, "beta": 91.09}, "sites": [["Ca", "4e", 0.1183, 0.1721, 0.0883], ["Ca", "4e", 0.3646, 0.0788, 0.3871], ["Ca", "4e", 0.3732, 0.6955, 0.4003], ["Zr", "4e", 0.1228, 0.5643, 0.1149], ["Si", "4e", 0.1674, 0.6234, 0.6833], ["Si", "4e", 0.4017, 0.1352, 0.809], ["O", "4e", 0.0856, 0.0047, 0.2532], ["O", "4e", 0.095, 0.111, 0.511], ["O", "4e", 0.1063, 0.7363, 0.2436], ["O", "4e", 0.1418, 0.6191, 0.5308], ["O", "4e", 0.3061, 0.5002, 0.2631], ["O", "4e", 0.3425, 0.6083, 0.0154], ["O", "4e", 0.3557, 0.235, 0.2246], ["O", "4e", 0.3792, 0.1679, 0.9585], ["O", "4e", 0.3834, 0.6063, 0.7265]], "relaxed_in": "r²SCAN", "starting_structure": "a measured one from the Crystallography Open Database"}, "values": {"stable_charges": null, "transition_levels": null}, "ground_state": {"method": "r²SCAN", "program": "our DFT code", "energy_above_hull_meV_per_atom": 0, "magnetic_order": "none"}, "notes_on_the_results": {"notes": ["Its levels in DD-RSH-CAM aren't settled, since not every run finished soundly.", "Counting from the valence-band top, the study from r²SCAN's energies, in HSE06's gap of 6.3 eV, has (+1/0) at 3.94 eV; (0/−1) at 5.16 eV; (−1/−2) at 6.09 eV. That puts (+1/0) 2.39 eV, (0/−1) 1.17 eV and (−1/−2) 0.24 eV below HSE06's conduction-band bottom.", "These further numbers aren't settled. By DD-RSH-CAM's own states, at +1, 0, −1 and −2, (+1/0) lies 3.51 eV below the conduction-band bottom, (0/−1) lies 2.02 eV below the conduction-band bottom and (−1/−2) lies 0.80 eV below the conduction-band bottom."]}, "run_times": {"this_property": ["Our DFT code, r²SCAN DFPT permittivity and Born charges with their ground state (60 atoms, 12 k-points, further k-points of its own for the field's response): 42 s on 16 vCPUs (AMD EPYC).", "Our DFT code, RPA@r²SCAN dielectric matrix at one q-point with its ground state (60 atoms, 2 k-points, 3,264 empty bands, 100 eV screening cutoff): 8.1 min on 16 vCPUs (AMD EPYC).", "Our DFT code, DD-RSH-CAM single point (60 atoms, 12 k-points): 5.3 min on 32 vCPUs (AMD EPYC).", "Our DFT code, DD-RSH-CAM's screened stand-in single point with band energies (60 atoms, 12 k-points, bands at 4 k-points): 7.5 min on 32 vCPUs (AMD EPYC).", "Our DFT code, r²SCAN single point (60 atoms, 12 k-points): 11 s on 16 vCPUs (AMD EPYC).", "Our DFT code, HSE06 single point with band energies (60 atoms, 12 k-points, bands at 4 k-points): 5.7 min on 32 vCPUs (AMD EPYC).", "Our DFT code, r²SCAN single point with band energies (60 atoms, 36 k-points, bands at 4 k-points): 20 s on 16 vCPUs (AMD EPYC).", "Our DFT code, r²SCAN DFPT Γ-point phonons, permittivity and Born charges with their ground state (60 atoms, 12 k-points, further k-points of its own for the field's response): 5.7 min on 16 vCPUs (AMD EPYC).", "pydefect, finite-size charge corrections, 25 runs: 2 to 4 s each on 4 vCPUs, summing to 66 s.", "Its runs, timed or not, include those on the perfect crystal, and the semilocal search for the defect's structures."]}}